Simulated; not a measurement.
{"defect": "a vacancy of N", "passivant": "S", "place": "1.2 Å into the amorphous Si₃N₄ from interface 1, the Ga face, (0001), of GaN under Si₃N₄", "stack": "Si₃N₄ on the polar faces of GaN", "series": ["the passivants of one N vacancy (at N253, a vacancy of N) in a stack of Si₃N₄ on the polar faces of GaN, by the passivant", "S, at the vacancy that N253 leaves in a stack of Si₃N₄ on the polar faces of Al₀.₂₅Ga₀.₇₅N, and in stacks of the same bonding, by the channel's share of Al"], "model": "The clean cell has 292 atoms and is 11.5 × 11.5 Å in the plane. It repeats 12 Å of GaN and 11 Å of amorphous Si₃N₄, with no vacuum. In the plane the GaN has r²SCAN's lattice constant (a = 3.184 Å). The film is one small network of about 3.0 g/cm³, which stands in for the glass. 10% of its atoms are H, which its band edges and permittivity leave out. Interface 1 has 13 Ga–N bonds to the film. Interface 2 has seven N–Si bonds to the film, with three threefold N atoms left unbonded to it. Both faces' bonding was chosen by counting electrons, to fill every bond and to offset the crystal's polarisation. In r²SCAN the highest filled level, which lies mostly on N in the film, is 0.4 eV over the channel's valence edge. The cell has one twofold N atom, five fourfold N atoms and one fivefold Si atom. The cell is one of 48 networks that were annealed by switching bonds under a model of springs, with 21 H atoms on chosen sorts of site. The learned potential PET-MAD relaxed the lowest, and r²SCAN chose among eight for a low energy, a clean gap, a small field in the channel and a usual density. The cell was aged until 47 anneals and pushes with PET-MAD proposed nothing that r²SCAN put 0.01 eV lower. r²SCAN then relaxed its atoms and its period. A real interface has many local structures, and this is only one.", "method": "Plane-wave PAW DFT in our DFT code, with waves that fade out about a cutoff of 510 eV and end at 561, the one k-point (¼, ¼, ¼) and 0.01 eV of Gaussian smearing. The meta-GGA r²SCAN and the screened hybrid HSE06 each relaxed all the atoms, at a fixed lattice. The learned potential PET-MAD, which knows no charge, relaxed 72 starts of the bare defect and 52 with the passivant, and proposed their forms. Rough neutral single points, and then the relaxed states' orbitals, suggested which charges could be stable with the Fermi level between about 0.0 and 4.8 eV on HSE06's scale below. No charge past ±4 was tried, nor past ±2 in a cell that differs from the clean one only by an O atom or an added H. r²SCAN relaxed the likeliest forms, and any that were built by rule, with the charge +3, +2, +1, 0, −1, −2, −3 or −4 when bare and +1 or 0 with the passivant. In each charge that the bare defect or the passivated one held, it also relaxed any new form among the lowest two that another learned potential found from those forms and 32 or more distortions. For the bare and the passivated defect that search had two rounds, whose starts and forms are counted together, repeats included. The second had more and other distortions, and handed up to twice as many forms to r²SCAN. HSE06 relaxed the lowest of them, and further starts. Each charge's lowest state was then solved again with a free spin and a search for lower electronic states. A charge counts only if it stays at the defect, and its periodic images are removed by this study's own solution of Komsa and Pasquarello's model for layered dielectrics. The single points are only of the charges that HSE06 holds. So small a cell can't show a shallow level. A layer's band edges are calculated apart, in the same functional on a k-mesh, and lined up by the potential at its inner atoms. They are the bulk material's, and lack a thin layer's confinement, though a monolayer's are those of the lone sheet. A crystal's have r²SCAN's shift from spin–orbit coupling, which nothing else has, and a glass's lie in the tails of its bands. No energy has vibrations or temperature.", "known_errors": "Against 10 measured activation energies of H₂'s reaction with dangling bonds and of the H's loss, with zero-point terms, HSE06 was 0.35 eV off on average (16% of their size). That missed our marks, but beat predicting no change between like cases. The others' mean misses were: HISS 0.36 eV (17%), r²SCAN 0.39 eV (18%). At the Si and Ge of a channel, its barriers counted from H₂ in the gas were on average 0.33 eV too low (21%), and its energies to free an H atom 0.48 eV too high (18%). Some of the measured barriers count from H₂ dissolved in the oxide, which could move that first error by 0.1 eV (6%) either way. Those are all in Si, SiGe, SiC or SiO₂, and no other material's, passivant's or step's energy was checked. r²SCAN's anharmonic X–H stretches were on average 2.6% from 12 measured ones, some of them on free surfaces. That failed our check, as it did no better between like cases than predicting no change. Against 10 measured levels of dangling bonds at Si and SiC under SiO₂, HSE06 was 0.58 eV off on average (28% of the gap). That failed our check, as it did no better between like cases than predicting no change. On Si its +1/0 levels were on average 0.31 eV too low (28%), and its 0/−1 levels 0.13 eV too high (12%). On SiC those of a C adatom over a second-layer C, which may not be the measured centre, were 2.01 eV too high (62%). On the hollow site, which was tried afterwards, its +1/0 level was 0.43 eV too low (13%), and its 0/−1 level 0.92 eV too high (28%). Against 46 measured levels of main-group defects in bulk crystals, placed in the middle of such stacks' channels, HSE06 gave a value for 43, and was 0.13 eV off on average (7% of the gap). That missed our marks, but beat predicting no change between like cases. Against 24 measured levels of transition metals placed likewise, HSE06 was 0.18 eV off on average (13% of the gap). That passed our check. Against 9 measured levels in insulators, which are less surely assigned, HSE06 gave a value for 7, and was 0.54 eV off on average (8% of the insulator's calculated gap), mostly too low. That missed our marks, but beat predicting no change between like cases. Against 36 measured valence offsets at insulators, HSE06 was 0.73 eV off on average (36% of their size), mostly too low. That missed our marks, but beat predicting no change between like cases. HSE06's isotropic hyperfine couplings were a median of 22% from 9 measured ones. That missed our marks, but beat predicting no change between like cases. This stack's HSE06 barrier for holes from amorphous Si₃N₄ into GaN, at its (0001) face, is 0.10 eV (23%) over the median of 4 laboratories' measurements, which span 1.6 eV. This stack's HSE06 barrier for holes from GaN into amorphous Si₃N₄, at its (000-1) face, is 0.51 eV (11% of the latter layer's calculated gap) under the median of 2 laboratories' measurements. At the nitride's K centre (a dangling bond on Si with three N behind it), HSE06 had the neutral's spin on that Si, as measured, at 6 of 6 sites, and the measured negative U at 2 of 6 sites (with no value at 1). The mean of its two levels was 1.22 eV too low (27% of the gap). This is no independent check. A 4×4 k-mesh moved r²SCAN's formation energies of seven defects by up to 0.03 eV (about 1%) in a stack on Si that is 12 Å wide, and a Si vacancy's by 0.18 eV (about 5%) in one of 11 Å. The search for forms had one round unless the method says two, and it can miss a lower one, above all in a glass. After one round, a harder search put some charge over 0.1 eV lower in r²SCAN in 18 of 70 random defects, by 0.55 eV on average (19% of those formation energies) and up to 1.3. After two, a third round did so in 8 of 50 others, by 0.47 eV on average (23% of those formation energies) and up to 1.0. A state with fewer than two unpaired electrons had our DFT code's light search for lower electronic states, and its standard one lowered none of 180 such states. In 139 defects, VASP's r²SCAN levels on the same structures differed by 0.02 eV on average (0.8% of the first layer's HSE06 gap). In 73 cases drawn at random, a wider search from another seed found a passivated form over 0.1 eV lower in r²SCAN for 21, by up to 3.44 eV (74% of its binding energy). In 69 cases, VASP's r²SCAN binding energy on the same structures differed by 0.03 eV on average (0.5%).", "notes": ["In HSE06 the valence band of amorphous Si₃N₄ reaches into the gap of GaN, to 0.50 eV, so a level or a Fermi level under that lies in that band.", "Bare: The defect may have further levels in its own layer's wider gap, since a charge whose orbital lies in the bands of GaN can't be kept on it here.", "Bare: A level within about 1 eV of an edge of amorphous Si₃N₄ may be that of a carrier which the glass traps by itself, beside the defect.", "With the passivant: Other charges were tried only in r²SCAN, which gave none that HSE06 took up. This cell can't show a shallow level.", "With the passivant: The defect may have further levels in its own layer's wider gap, since a charge whose orbital lies in the bands of GaN can't be kept on it here."], "conventions": "Edges, levels and orbitals count from each functional's own valence edge of GaN, where that layer comes nearest to the bare defect. A built-in field makes that edge vary with depth, which moves any energy that changes the charge. A binding energy is what it takes to remove the passivant, and a reaction energy is negative where passivation gives energy off. A solid element has its r²SCAN structure, a dense k-mesh, and no spin unless it's Cr, Mn, Fe, Co or Ni. An energy at an edge or at mid-gap has the Fermi level there in GaN, and each defect in its lowest held charge. Atoms keep their numbers in the clean stack, added ones follow those, and z runs across the layers. Each near atom is at its periodic image nearest the defect, so a bond may cross the cell's edge. An IAO charge is an atom's charge in our DFT code's intrinsic atomic orbitals.", "band_edges_eV": {"HSE06": {"GaN": {"valence": 0.0, "conduction": 3.21}, "amorphous Si₃N₄": {"valence": 0.5, "conduction": 4.94}}, "HISS": {"GaN": {"valence": 0.0, "conduction": 4.06}, "amorphous Si₃N₄": {"valence": 0.4, "conduction": 5.68}}, "TASK": {"GaN": {"valence": 0.0, "conduction": 3.11}, "amorphous Si₃N₄": {"valence": 0.57, "conduction": 5.08}}, "r²SCAN": {"GaN": {"valence": 0.0, "conduction": 2.36}, "amorphous Si₃N₄": {"valence": 0.56, "conduction": 4.12}}, "G₀W₀ from HSE06, in the bulk crystal, on HSE06's scale, with no like correction to the defect's levels": {"known_error": "G₀W₀'s edges aren't shown to be better than the hybrids'. It has no vertex terms or vibrations, its gap of Si is 1.41 eV, or 26% over the 1.12 measured at room temperature, and a start from r²SCAN made seven crystals' gaps 6 to 15% narrower.", "GaN": {"valence": -0.8, "conduction": 3.11}}}, "binding_energy_eV": {"against a free S atom": {"with both in charge +1": {"HSE06": 5.37, "HISS": 5.69, "r²SCAN": 5.46}, "at the valence edge": {"HSE06": 3.65, "HISS": 3.18, "r²SCAN": 4.96}, "at mid-gap": {"HSE06": 5.37, "HISS": 5.69, "r²SCAN": 5.46}, "at the conduction edge": {"HSE06": 4.55, "HISS": 4.08, "r²SCAN": 5.17}}}, "reaction_energy_at_mid-gap_eV": {"exchanging atoms with orthorhombic S₈": {"HSE06": -2.52, "HISS": -3.0, "r²SCAN": -2.51}, "from H₂S, giving off H₂": {"HSE06": -2.1, "HISS": -2.5, "r²SCAN": -2.23}}, "effect on the gap of GaN": {"bare, it has a deep level in the gap; with the passivant, it has the charge +1 across the gap, as a fixed charge or an ionised donor": ["HSE06", "HISS", "r²SCAN"]}, "lowest_held_charges_as_the_Fermi_level_rises_through_that_gap": {"bare": {"HSE06": ["+3", "+1", "0", "−1"], "HISS": ["+3", "+1", "0", "−1"], "TASK": ["+3", "+1", "0", "−1"], "r²SCAN": ["+3", "+1", "0", "−1"]}, "passivated": {"HSE06": ["+1"], "HISS": ["+1"], "r²SCAN": ["+1"]}}, "charge_transition_levels_eV": {"bare": {"+3/+2, which are never the lowest together in HSE06": {"HSE06": 1.16, "HISS": 1.6, "TASK": 0.62, "r²SCAN": 0.5}, "+3/+1": {"HSE06": 0.86, "HISS": 1.26, "TASK": 0.3, "r²SCAN": 0.25}, "+2/+1, which are never the lowest together in HSE06": {"HSE06": 0.56, "HISS": 0.92, "TASK": -0.02, "r²SCAN": -0.01}, "+1/0": {"HSE06": 2.71, "HISS": 3.15, "TASK": 2.38, "r²SCAN": 2.13}, "0/−1": {"HSE06": 2.89, "HISS": 3.35, "TASK": 2.46, "r²SCAN": 2.31}}, "passivated": "No deep level was found."}, "agreement_of_the_functionals": {"spread_of_the_binding_energy_at_mid-gap": "0.32 eV, or 6% of HSE06's binding energy", "all_give_the_reaction_with_the_elements_one_sign": true, "all_give_one_effect_on_the_gap": true}, "bare_at_mid-gap_in_HSE06": [{"charge": "+1", "net_spin_moment_mu_B": 0, "atoms": [{"atom": "Si211", "bonds_angstrom": {"N276": 1.698, "N275": 1.735, "N151": 1.791}, "bond_angles_degrees": [110.1, 110.7, 115.5], "iao_charge": 1.22, "iao_charge_in_the_clean_stack": 1.47}, {"atom": "Si198", "bonds_angstrom": {"N243": 1.707, "N238": 1.724, "N262": 1.749}, "bond_angles_degrees": [103.1, 106.7, 125.3], "iao_charge": 1.23, "iao_charge_in_the_clean_stack": 1.47}, {"atom": "Ga149", "bonds_angstrom": {"N135": 1.946, "N133": 1.954, "N123": 1.958}, "bond_angles_degrees": [106.2, 109.8, 110.7], "iao_charge": 0.58, "iao_charge_in_the_clean_stack": 0.84}], "distances_across_the_defect_angstrom": {"Si198–Ga149": 2.87, "Si211–Ga149": 2.91, "Si211–Si198": 3.05}, "largest_move_of_a_host_atom_angstrom": {"within 5 Å": 0.14, "beyond": 0.04}, "localised_orbitals": [{"eV": 3.34, "spin": "both", "filling": 0.0, "share_on_the_near_atoms": 0.83, "largest_shares": {"Si211": 0.26, "Si198": 0.21, "Ga149": 0.09, "N276": 0.07}}, {"eV": 4.19, "spin": "both", "filling": 0.0, "share_on_the_near_atoms": 0.4, "largest_shares": {"Ga149": 0.1, "Si198": 0.08, "Si211": 0.05, "N135": 0.04}}], "included_correction_for_periodic_images_eV": 0.12}], "passivated_in_HSE06": [{"charge": "+1", "net_spin_moment_mu_B": 0, "atoms": [{"atom": "S293", "bonds_angstrom": {"Si198": 2.162, "Si211": 2.173, "Ga149": 2.27}, "bond_angles_degrees": [99.4, 99.4, 100.3], "iao_charge": -0.25}], "new_bonds_angstrom": {"Ga149–S293": 2.27, "Si198–S293": 2.16, "Si211–S293": 2.17}, "largest_move_of_a_host_atom_angstrom": {"within 5 Å": 0.26, "beyond": 0.05}, "included_correction_for_periodic_images_eV": 0.11, "near_atoms_angstrom": {"S293": [0.0, 0.0, 0.0], "Si198": [-1.89, -0.91, 0.51], "Si211": [1.34, -1.58, 0.65], "Ga149": [0.0, -0.37, -2.24], "N262": [-1.69, -0.5, 2.19], "H156": [-0.78, 2.71, 0.77], "N135": [0.46, 1.49, -2.5], "N275": [0.99, -1.55, 2.34], "N276": [2.88, -1.21, 0.04], "N242": [0.55, 2.36, 1.98], "N151": [0.72, -3.07, -0.13], "N243": [-1.97, -2.5, -0.11], "N238": [-3.2, -0.02, -0.12], "N240": [2.9, 1.5, 0.25], "Si225": [-0.31, -0.74, 3.21], "N133": [-1.77, -0.91, -2.71], "Ga142": [2.31, 1.83, -1.75]}}], "higher_forms_with_the_passivant": {"charge +1": {"HSE06": [{"eV_higher": 0.15, "net_spin_moment_mu_B": 0, "new_bonds_angstrom": {"Ga149–S293": 2.28, "H156–N242": 1.03, "Si198–S293": 2.16, "Si211–S293": 2.17}, "broken_bonds_angstrom": {"N155–H156": 2.01}}], "r²SCAN": [{"eV_higher": 0.14, "net_spin_moment_mu_B": 0, "new_bonds_angstrom": {"Ga149–S293": 2.27, "H156–N242": 1.03, "Si198–S293": 2.17, "Si211–S293": 2.17}, "broken_bonds_angstrom": {"N155–H156": 2.01}}]}}, "charges_tried_and_not_held_with_the_passivant": {"r²SCAN": {"0": "an electron lay in the stack's own empty states, wholly or in part"}}, "run_times": ["r²SCAN relaxation in our DFT code, 35 runs (291 to 292 atoms): 60 to 1,268 s each on 16 vCPUs (AMD EPYC, Intel Xeon).", "search of the defect's forms with the learned potential PET-MAD, 4 runs (291 to 292 atoms): 212 to 704 s each on 16 vCPUs (AMD EPYC, Intel Xeon).", "r²SCAN single point with a search for lower states in our DFT code, 7 runs (291 to 292 atoms): 124 to 304 s each on 16 vCPUs (AMD EPYC, Intel Xeon).", "r²SCAN rough single points on the proposed forms in our DFT code, 6 runs (291 to 292 atoms): 73 to 204 s each on 16 vCPUs (AMD EPYC, Intel Xeon, Intel Xeon 6975P-C).", "relaxations with a learned potential, and not DFT, 12 runs (291 to 292 atoms): 5 to 21 s each on one shared H100.", "HSE06 relaxation in our DFT code, 5 runs (291 to 292 atoms): 331 to 752 s each on 16 vCPUs (AMD EPYC, Intel Xeon).", "HSE06 single point with a search for lower states in our DFT code (292 atoms): 599 s on 32 vCPUs (AMD EPYC).", "HSE06 relaxation in our DFT code, 4 runs (291 atoms): 24 to 31 s each on one H200.", "HSE06 single point with a search for lower states in our DFT code, 5 runs (291 atoms): 36 to 48 s each on one H200.", "HISS single point with a search for lower states in our DFT code, 5 runs (291 atoms): 49 to 68 s each on one H200.", "HISS single point with a search for lower states in our DFT code (292 atoms): 620 s on 32 vCPUs (AMD EPYC).", "TASK single point with a search for lower states in our DFT code, 6 runs (291 to 292 atoms): 135 to 357 s each on 16 vCPUs (AMD EPYC, Intel Xeon).", "r²SCAN relaxation in our DFT code, 8 runs (292 atoms): 11 to 28 s each on one H100.", "r²SCAN single point with a search for lower states in our DFT code (292 atoms): 18 s on one H100.", "HSE06 relaxation in our DFT code, 2 runs (292 atoms): 18 s each on one H100.", "HSE06 single point with a search for lower states in our DFT code (292 atoms): 39 s on one H100.", "HISS single point with a search for lower states in our DFT code (292 atoms): 58 s on one H100."]}